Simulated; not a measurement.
{"formula": "CoMoF6", "space_group": "R-3", "property": "surface energy and band edges", "of": {"face": "(1 0 -1 1)", "terminations": ["Co, with F at 0.53 Å beneath it as cut", "F, with F at 0.57 Å and F at 1.10 Å beneath it as cut"]}, "method": {"name": "r²SCAN+U (U = 2.3 eV on Co and 2.7 eV on Mo) on a slab", "program": "dft"}, "notes": ["The cut breaks 11.9 Co–F (2.03 Å) bonds per nm², for the two new faces together.", "The slab's two sides differ, so its energy and stress are their means, and any pair of numbers is in the order of the terminations.", "The slab is bare and stoichiometric. A learned potential (PET-OMat) chose its cut and starting positions, from which r²SCAN+U relaxed it, with its middle held.", "The remaining notes are on the crystal's structure and ground state.", "The gap in r²SCAN+U may be too narrow, but a U on Mo or W can also open a gap in a crystal that is really a metal.", "r²SCAN+U can choose the wrong magnetic order, or give one to a crystal that really has none."], "caution": "Some of these results are doubtful; see the notes after them.", "values": {"mean_surface_energy_J_per_m2": null, "ionisation_energy_eV": null, "electron_affinity_eV": null}, "structure": {"cell": {"a": 5.131, "c": 14.027}, "sites": [["Co", "3a", 0, 0, 0], ["Mo", "3b", 0, 0, 0.5], ["F", "18f", 0.0103, 0.3758, 0.2501]], "relaxed_in": "r²SCAN+U (U = 2.3 eV on Co and 2.7 eV on Mo)", "starting_structure": "a guess, made by putting other elements into another crystal's structure, and relaxing or resizing it with learned potentials", "slab": {"atoms": 24, "thickness_A": 12.7, "surface_cell": {"a": 5.13, "b": 5.54, "gamma": 117.6}}}, "ground_state": {"method": "r²SCAN+U", "program": "dft", "energy_above_hull_meV_per_atom": 0, "magnetic_order": "ferrimagnetic", "kind_of_order_is_decided_in_this_method": false}, "notes_on_the_results": {"notes": ["Those differ slightly, which adds to the error of any difference between the runs, and can by itself fail a check.", "More than 3.5 Å below the face, neighbouring atoms move 0.8 Å against each other as the slab relaxes, so it may no longer be a piece of this crystal. So its figures are unreliable, and none is given as a value.", "In the slab, the orbitals that have a U started from the crystal's own filling. The free atoms were slightly shaken. Some or all of the outer Co and Mo ions ended in another filling than the crystal's. The outer ions' other fillings weren't searched, and one may lie lower.", "The remaining notes are on the crystal's structure and ground state.", "The magnetic order is undecided, since a last start reached a state below the one that is given, and no other orders were tried there.", "Relaxed from bonds that are long and short in turn from ion to ion, which the starting structure's symmetry forbids, the crystal reaches a state with opposed spins that lies 6.7 meV per Co or Mo atom below the state that is given, with a gap of about 1.7 eV. That shifts atoms by up to 0.05 Å, and the gain includes any tilts or other moves that come with it. So it would distort, and the values are the undistorted crystal's."], "on_the_method": {"known_error": "None applies, since it gives no value."}}, "run_times": {"this_property": ["The learned potential PET-OMat, first guess at the structure, which DFT may not use (8 atoms): 11 s on 4 vCPUs (AMD EPYC).", "The learned potential PET-OMat, screening and relaxations of candidate slabs, 3 runs (at most 96 atoms): from 1.9 min (1 face) to 6.3 min (14 faces) on 16 vCPUs, summing to 11 min.", "r²SCAN+U relaxation in a fixed cell, 11 runs (spin-polarised): from 19 s (8 atoms, 112 k-points, 5 steps) to 12 min (48 atoms, 8 k-points, cell with vacuum, 9 steps) on 16 vCPUs (Intel Xeon), summing to 32 min.", "r²SCAN+U single point, 5 runs (8 atoms, spin-polarised): from 19 s (112 k-points) to 54 s (288 k-points) on 4 vCPUs (Intel Xeon), summing to 2.5 min.", "r²SCAN+U single point, 11 runs (spin-polarised): from 12 s (16 atoms, 72 k-points) to 2.5 min (40 atoms, 36 k-points, cell with vacuum) on 16 vCPUs (Intel Xeon), summing to 13 min.", "r²SCAN+U single point with band energies, 2 runs (40 atoms, bands at 38 k-points, spin-polarised, cell with vacuum): 2.4 min (36 k-points) and 2.9 min (16 k-points) on 16 vCPUs.", "r²SCAN+U single point with band energies (8 atoms, 4×4×4 k-mesh, bands at 1 k-point, spin-polarised): 9 s on 4 vCPUs (Intel Xeon).", "HSE06 single point (8 atoms, 4×4×4 k-mesh, spin-polarised): 14 s on 16 vCPUs (AMD EPYC).", "HSE06 single point, 2 runs (24 atoms, spin-polarised, cell with vacuum): 27 min (16 k-points) and 28 min (9 k-points) on 16 vCPUs (Intel Xeon).", "r²SCAN+U single point, 2 runs (40 atoms, 16 k-points, spin-polarised, cell with vacuum): 10 to 25 min each on 16 vCPUs (Intel Xeon).", "r²SCAN+U relaxation in a fixed cell, 2 runs (24 atoms, spin-polarised, cell with vacuum): 7.4 min (16 k-points, 8 steps) and 30 min (12 k-points, 12 steps) on 16 vCPUs (Intel Xeon).", "r²SCAN+U relaxation in a fixed cell, with its SCF unconverged (24 atoms, 12 k-points, spin-polarised, cell with vacuum): 3.6 min on 16 vCPUs (Intel Xeon).", "Together these used 51 vCPU-hours.", "These runs were for 5 cuts of its faces together."]}}